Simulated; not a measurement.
{"formula": "Y6Pd2Au", "space_group": "Immm", "property": "relaxed structure and formation energy", "method": {"name": "r²SCAN", "program": "dft", "known_error": "On alloys and other crystals with few anions or none in our tests, it missed measured formation enthalpies by 0.05 eV per atom and volumes by 1.5% on average. Its competing phases and elements may have used any of our builds. Put on one zero, their energies agreed within 0.13 meV per atom in nine of ten, but about one magnetic run in fifty ended in another state."}, "notes": ["A learned potential took the relaxation's first steps, and DFT finished it. No distortion of lower symmetry was looked for, except any that an order of spins or orbitals brings, so the crystal may be unstable against one.", "The values with spin–orbit coupling rest on a further run, with no atom moved. All the others leave it out.", "The hull is built from a list of measured and predicted phases of these elements, in the same method. Most of those were relaxed by a learned potential and then loosely by DFT, which in a few left the potential's cell as it was.", "In our tests the cohesive energies of 22 transition metals missed by 0.4 eV per atom on average, and a compound carries its elements' errors in proportion.", "The states at the Fermi level are averaged over about 0.1 eV.", "A label such as Y1 counts that element's sites, in the structure's order.", "The formation energy is relative to hcp Y (ferromagnetic in r²SCAN, unlike the real metal; the moments lower that metal by about 40 meV per Y atom), fcc Pd (ferromagnetic in r²SCAN, unlike the real metal; the moments lower that metal by about 10 meV per Pd atom) and fcc Au.", "Our list of phases has no other structure of this formula, so none was compared."], "structure": {"cell": {"a": 9.441, "b": 9.743, "c": 10.127}, "sites": [["Y", "8l", 0, 0.3123, 0.2421], ["Y", "8m", 0.2005, 0, 0.1678], ["Y", "8n", 0.2818, 0.3226, 0], ["Pd", "4g", 0, 0.1577, 0], ["Pd", "4i", 0, 0, 0.3667], ["Au", "2b", 0, 0.5, 0.5], ["Au", "2d", 0.5, 0, 0.5]], "relaxed_in": "r²SCAN", "before_relaxation": {"source": "a calculated one from the Alexandria database", "space_group": "Immm", "cell": {"a": 9.501, "b": 9.705, "c": 10.18}, "sites": [["Y", "8l", 0, 0.3112, 0.2436], ["Y", "8m", 0.2022, 0, 0.1693], ["Y", "8n", 0.28, 0.3218, 0], ["Pd", "4g", 0, 0.1569, 0], ["Pd", "4i", 0, 0, 0.367], ["Au", "2b", 0, 0.5, 0.5], ["Au", "2d", 0.5, 0, 0.5]]}}, "values": {"formation_energy_eV_per_atom": -0.611, "energy_above_hull_meV_per_atom": 44, "cohesive_energy_eV_per_atom": 4.65, "band_gap_eV": 0.0, "states_at_fermi_level_per_eV_per_atom": 0.91, "unenhanced_sommerfeld_coefficient_mJ_per_K2_per_mol_of_atoms": 2.13, "density_g_per_cm3": 6.73, "volume_Å3_per_atom": 25.88, "magnetic_order": "none", "formation_energy_with_spin_orbit_eV_per_atom": -0.618, "band_gap_with_spin_orbit_eV": 0.0, "states_at_fermi_level_with_spin_orbit_per_eV_per_atom": 0.91, "dimensions_of_bonding": 3, "is_polar": false, "nearest_neighbours_Å": {"Pd–Pd": 2.7, "Y–Pd": 2.76, "Y–Au": 3.06}, "neighbours": {"Y1": "2 Pd at 2.88 and 3.29 Å, 2 Au at 3.06 and 3.19 Å and 9 Y at 3.49 to 3.66 Å", "Y2": "3 Pd (1 at 2.76 and 2 at 2.97 Å), 1 Au at 3.30 Å and 10 Y at 3.40 to 3.79 Å", "Y3": "3 Pd (2 at 3.01 and 1 at 3.11 Å), 2 Au at 3.17 and 3.76 Å and 9 Y at 3.46 to 3.79 Å", "Pd1": "8 Y (2 at 2.88, 4 at 2.97 and 2 at 3.11 Å), 1 Pd at 3.07 Å and 1 Au at 3.34 Å", "Pd2": "1 Pd at 2.70 Å and 8 Y (2 at 2.76, 4 at 3.01 and 2 at 3.29 Å)", "Au1": "12 Y (4 at 3.19, 4 at 3.30 and 4 at 3.76 Å) [icosahedron]", "Au2": "8 Y (4 at 3.06 and 4 at 3.17 Å) and 2 Pd at 3.34 Å"}, "lowest_mixture_of_other_formulas": [{"formula": "Y3Pd", "space_group": "Pnma", "share_of_atoms": 0.444, "formation_energy_eV_per_atom": -0.481, "structure_is_from": "the Materials Project"}, {"formula": "Y2Au", "space_group": "Pnma", "share_of_atoms": 0.333, "formation_energy_eV_per_atom": -0.709, "structure_is_from": "the Materials Project"}, {"formula": "YPd", "space_group": "Cmcm", "share_of_atoms": 0.222, "formation_energy_eV_per_atom": -0.921, "structure_is_from": "the Materials Project"}], "energy_above_that_mixture_meV_per_atom": 44}, "notes_on_the_results": {"notes": ["No lower state came from starting with parallel or opposed spins."]}, "run_times": {"relaxation_and_ground_state": ["The learned potential PET-MAD, first guess at the structure, which DFT may not use (18 atoms): 10 s on 4 vCPUs (AMD EPYC).", "r²SCAN single point, 2 runs (18 atoms): 32 s (72 k-points, light settings) and 2.3 min (3×3×3 k-mesh, spin-polarised) on 4 vCPUs (Intel Xeon).", "r²SCAN single point, 19 runs: from 15 s to 59 s (both of those: 18 atoms, 72 k-points, spin-polarised, light settings) on 16 vCPUs, summing to 10 min.", "r²SCAN relaxation (18 atoms, 96 k-points, 5 steps): 38 s on 16 vCPUs (Intel Xeon).", "r²SCAN single point with band energies (18 atoms, 96 k-points, bands at 107 k-points): 20 s on 16 vCPUs (AMD EPYC).", "r²SCAN single point with density of states (18 atoms, 45 k-points, 360-point k-mesh for the density of states): 12 s on 16 vCPUs (AMD EPYC).", "r²SCAN+SOC single point with density of states (18 atoms, 45 k-points, 360-point k-mesh for the density of states): 7.4 min on 16 vCPUs (Intel Xeon).", "Together these used 5.2 vCPU-hours."]}}